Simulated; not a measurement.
{"formula": "LaPtGe", "space_group": "P-6m2", "property": "electric field gradients and quadrupole couplings", "method": {"name": "r²SCAN", "program": "dft", "known_error": "These runs use's own PAW data, which differ from the ground state's."}, "notes": ["The gradients are for atoms at rest. Vzz is the tensor's principal value of largest size. A coupling is the size of eQVzz/h, for the isotope's tabulated quadrupole moment Q (Stone, IAEA, INDC(NDS)-0833, 2021). A site's number counts its element's sites in the structure's order.", "Spin–orbit coupling is left out, which can move the gradients at and beside Pt. In our tests it moved some heavy elements' by next to nothing, and Bi's in Bi₂Se₃ by over half.", "At La1, La2, Ge1 and Ge2, a coarser mesh of k-points may change the gradient by up to a quarter, or by 0.04 × 10²¹ V/m² where it is small."], "caution": "The crystal's structure or ground state is in some doubt; see the notes after the results.", "values": {"sites": {"La1": {"Vzz_1e21_V_per_m2": -5.1, "asymmetry": 0.0, "isotope": "139La", "quadrupole_coupling_size_MHz": 25.4, "highest_NQR_line_MHz": 5.44}, "La2": {"Vzz_1e21_V_per_m2": -7.64, "asymmetry": 0.0, "isotope": "139La", "quadrupole_coupling_size_MHz": 38.0, "highest_NQR_line_MHz": 8.15}, "Pt1": {"Vzz_1e21_V_per_m2": 34.9, "asymmetry": 0.0, "Vzz_axis": "along c"}, "Pt2": {"Vzz_1e21_V_per_m2": 35.6, "asymmetry": 0.0, "Vzz_axis": "along c"}, "Ge1": {"Vzz_1e21_V_per_m2": -1.69, "asymmetry": 0.0, "isotope": "73Ge", "quadrupole_coupling_size_MHz": 8.0, "highest_NQR_line_MHz": 1.33}, "Ge2": {"Vzz_1e21_V_per_m2": 3.43, "asymmetry": 0.0, "isotope": "73Ge", "quadrupole_coupling_size_MHz": 16.2, "highest_NQR_line_MHz": 2.71}}}, "structure": {"cell": {"a": 4.346, "c": 12.635}, "sites": [["La", "1a", 0, 0, 0], ["La", "2g", 0, 0, 0.3336], ["Pt", "1d", "1/3", "2/3", 0.5], ["Pt", "2i", "2/3", "1/3", 0.1719], ["Ge", "1f", "2/3", "1/3", 0.5], ["Ge", "2h", "1/3", "2/3", 0.1597]], "relaxed_in": "r²SCAN", "starting_structure": "a calculated one from the Alexandria database"}, "ground_state": {"method": "r²SCAN", "program": "dft", "energy_above_hull_meV_per_atom": 27, "magnetic_order": "none"}, "notes_on_the_results": {"notes": ["By Löwdin's projections in the DFT code, Pt1's d orbitals hold 9.00 electrons, and dxy + dx²−y² − (dxz + dyz)/2 − dz² is −0.13, with z along the axis of Vzz; Pt2's d orbitals hold 8.99 electrons, and dxy + dx²−y² − (dxz + dyz)/2 − dz² is −0.11, with z along the axis of Vzz. These counts move charge from anions to cations, so they compare only between sites with like neighbours, and to about 0.03 electron. A positive imbalance makes Vzz more positive, but uneven p orbitals, which aren't counted, often outweigh it.", "The gradient at Pt1 and Pt2 is what is left of large parts that cancel.", "We haven't compared a gradient at Pt1 and Pt2 with measurement, so the known error doesn't cover it.", "The remaining notes are on the crystal's structure and ground state.", "The crystal lies 27 meV per atom above another structure of this formula, one from the Materials Project in space group I4_1md."]}, "run_times": {"this_property": ["r²SCAN single point with electric field gradients (9 atoms, 2,527 k-points): 3.5 min on 4 vCPUs (Intel Xeon).", "r²SCAN single point with electric field gradients on a coarser k-mesh as a check (9 atoms, 1,125 k-points): 1.7 min on 4 vCPUs (Intel Xeon).", "r²SCAN single point (9 atoms, 576 k-points): 45 s on 4 vCPUs (Intel Xeon).", "Together these used 24 vCPU-minutes."]}}